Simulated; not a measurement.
{"formula": "GdScO3", "space_group": "P6_3/mmc", "property": "phonon spectrum", "method": {"name": "harmonic phonons by finite displacements in r²SCAN", "program": "Our DFT code for the forces and phonopy 4.13 for the interpolation, with our own scripts for the force constants and sums", "known_error": "In our tests of r²SCAN, 11 of 136 crystals with a measured structure had an imaginary mode, and in 7 crystals whose lowest mode was at 20i to 73i cm⁻¹, VASP's lay within 9 cm⁻¹ of it."}, "notes": ["The force constants are from frozen waves at 6 distinct wavevectors, on a superlattice that is at least 7 Å across.", "Its magnetic state has less symmetry than its space group, as has any distortion that comes with it, which can split modes, and where it makes two kinds of one named point, the softer is listed.", "The LO–TO splitting is from Born charges and ε∞ found by perturbation theory in our DFT code with PBEsol, on the crystal as relaxed in PBEsol, so the longitudinal modes and the highest frequency are less sure than the rest.", "The zone's boundary is listed only where a wave doubles the cell.", "A negative frequency is an imaginary one.", "The remaining notes are on the crystal's structure and ground state.", "The gap in r²SCAN is typically 20 to 30% too narrow, by our tests.", "r²SCAN can choose the wrong magnetic order, or give one to a crystal that really has none."], "caution": "Some of these results are doubtful; see the notes after them.", "structure": {"cell": {"a": 3.611, "c": 12.298}, "sites": [["Gd", "2a", 0, 0, 0], ["Sc", "2c", "1/3", "2/3", 0.25], ["O", "2b", 0, 0, 0.25], ["O", "4f", "1/3", "2/3", 0.0836]], "relaxed_in": "r²SCAN", "starting_structure": "a calculated one from the Alexandria database"}, "values": {"has_imaginary_modes": true, "most_imaginary_frequency_cm-1": -69, "most_imaginary_at": "M", "highest_frequency_cm-1": 696, "optical_frequencies_at_gamma_cm-1": [71, 71, 110, 116, 116, 126, 126, 129, 159, 295, 296, 303, 303, 391, 391, 393, 402, 402, 420, 444, 465, 465, 468, 468, 625, 633, 695], "frequencies_at_zone_boundary_cm-1": {"M": [-69, 71, 108, 118, 171, 186, 190, 199, 209, 210, 303, 306, 313, 326, 337, 352, 354, 368, 383, 384, 430, 433, 438, 444, 470, 487, 513, 542, 611, 615], "L": [-11, -11, 113, 113, 188, 188, 189, 189, 205, 205, 305, 305, 330, 330, 335, 335, 362, 362, 381, 381, 432, 432, 446, 446, 472, 472, 530, 530, 613, 613], "A": [48, 48, 48, 48, 80, 80, 122, 122, 122, 122, 178, 178, 299, 299, 299, 299, 397, 397, 397, 397, 425, 425, 467, 467, 467, 467, 629, 629, 692, 692]}, "dispersion_cm-1": {"(ζ, 0, 0)": {"ζ = 0": [0, 0, 0, 71, 71, 110, 116, 116, 126, 126, 129, 159, 295, 303, 303, 391, 391, 393, 402, 402, 403, 420, 444, 465, 468, 468, 621, 625, 633, 695], "ζ = 1/4*": [21, 86, 100, 102, 113, 153, 154, 161, 161, 204, 256, 262, 299, 322, 330, 336, 359, 362, 378, 402, 420, 442, 445, 448, 451, 474, 558, 607, 634, 637], "ζ = 1/2": [-69, 71, 108, 118, 171, 186, 190, 199, 209, 210, 303, 306, 313, 326, 337, 352, 354, 368, 383, 384, 430, 433, 438, 444, 470, 487, 513, 542, 611, 615]}, "(ζ, ζ, 0)": {"ζ = 0": [0, 0, 0, 71, 71, 110, 116, 116, 126, 126, 129, 159, 295, 303, 303, 391, 391, 393, 402, 402, 403, 420, 444, 465, 468, 468, 621, 625, 633, 695], "ζ = 1/3*": [-81, 59, 159, 159, 178, 178, 226, 230, 282, 282, 291, 291, 307, 319, 356, 363, 363, 369, 369, 392, 412, 412, 453, 472, 488, 488, 491, 491, 585, 585], "ζ = 1/2": [-69, 71, 108, 118, 171, 186, 190, 199, 209, 210, 303, 306, 313, 326, 337, 352, 354, 368, 383, 384, 430, 433, 438, 444, 470, 487, 513, 542, 611, 615]}, "(0, 0, ζ)": {"ζ = 0": [0, 0, 0, 71, 71, 116, 116, 126, 126, 129, 159, 183, 295, 296, 303, 303, 391, 391, 402, 403, 420, 428, 465, 465, 468, 468, 625, 633, 669, 695], "ζ = 1/4*": [25, 25, 42, 65, 65, 111, 118, 118, 125, 125, 168, 182, 296, 297, 302, 302, 393, 393, 401, 401, 422, 427, 466, 466, 468, 468, 626, 631, 678, 696], "ζ = 1/2": [48, 48, 48, 48, 80, 80, 122, 122, 122, 122, 178, 178, 299, 299, 299, 299, 397, 397, 397, 397, 425, 425, 467, 467, 467, 467, 629, 629, 692, 692]}}, "density_of_states": {"bin_width_cm-1": 40, "percent_of_modes": [1, 4, 5, 6, 8, 7, 2, 10, 10, 11, 7, 12, 2, 3, 2, 6, 1, 0], "percent_imaginary": 2.1}, "mean_frequency_cm-1": null, "zero_point_energy_meV_per_atom": null, "vibrational_entropy_J_per_K_mol_atoms": null, "isochoric_heat_capacity_J_per_K_mol_atoms": null}, "measured": ["Measured on GdScO3 (Pnma): highest zone-centre phonon 669 cm⁻¹ (single crystal, polarized Raman scattering at room temperature)."], "ground_state": {"method": "r²SCAN", "program": "our DFT code", "energy_above_hull_meV_per_atom": 42, "magnetic_order": "antiferromagnetic"}, "notes_on_the_results": {"notes": ["There are imaginary modes at 4 of the 6 wavevectors that were calculated. The lowest calculated mode is 69i cm⁻¹ at M. It has 80% of its kinetic energy on Gd and 20% on O, and moves the atoms mostly along c. O moves furthest. So the crystal would distort at 0 K, unless zero-point motion prevents it. Heat can make such a structure stable, which harmonic phonons can't show.", "The optical frequencies at Γ are without the shift of the longitudinal modes, which takes none above the highest.", "The sums over the modes don't count as values, since they need every mode to be real. With every imaginary mode, which is 2.1% of all, taken as a real one of the same size, the sums over the zone give a mean frequency of 328 cm⁻¹, a zero-point energy of 60.9 meV per atom, and at 298 K an entropy of 20.7 and a heat capacity of 19.8 J/(K·mol of atoms).", "The forces are those of its calculated antiferromagnetic order at 0 K.", "The dispersion's lines are in the reciprocal axes of the conventional cell, and run from Γ up to the wave that doubles the primitive cell. A point with * is interpolated, which is least sure for the lowest branches, and can make a real mode imaginary. At ζ = 0 the longitudinal modes have their shift for that direction. On a superlattice under 10 Å across, a low mode with * can be off by half or more, as one was in our test of HfVGe. A mode with * that lies below the lowest calculated one may be the interpolation's own error. The moments make some equivalent directions unlike. Each line is only one of those, and its indices don't say which.", "The remaining notes are on the crystal's structure and ground state.", "The crystal lies 42 meV per atom above another structure of this formula, a measured one (COD 1539552) in space group Pnma."]}, "run_times": {"this_property": ["Our DFT code, r²SCAN single point (20 atoms, 48 k-points, spin-polarised): 48 s on 4 vCPUs (AMD EPYC).", "Our DFT code, r²SCAN single point, 46 runs (spin-polarised): from 18 s (20 atoms, 48 k-points) to 81 s (40 atoms, 24 k-points) on 16 vCPUs (AMD EPYC), summing to 34 min.", "Our DFT code, PBEsol single point (20 atoms, 36 k-points, spin-polarised): 17 s on 4 vCPUs (AMD EPYC).", "Our DFT code, PBEsol single point (20 atoms, 162 k-points, spin-polarised): 10 s on 16 vCPUs (AMD EPYC).", "Our DFT code, PBEsol relaxation (20 atoms, 36 k-points, spin-polarised, 6 steps): 12 s on 16 vCPUs (AMD EPYC).", "Our DFT code, PBEsol single point with band energies, 2 runs (20 atoms, 162 k-points, spin-polarised): 12 s (bands at 9 k-points) and 18 s (bands at 78 k-points) on 16 vCPUs (AMD EPYC).", "Our DFT code, PBEsol DFPT permittivity and Born charges with their ground state (20 atoms, 64 k-points, spin-polarised): 3.7 min on 16 vCPUs (AMD EPYC).", "phonopy, phonon spectrum and thermal properties from given force constants (10 atoms): 4 s on 4 vCPUs (AMD EPYC).", "phonopy, phonon density of states from given force constants (10 atoms): 3 s on 4 vCPUs (AMD EPYC).", "phonopy, phonon dispersion from given force constants (10 atoms): 2 s on 4 vCPUs (AMD EPYC).", "Together these used 10 vCPU-hours."]}}